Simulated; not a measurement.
{"formula": "Ba3CaRu2O9", "space_group": "P-3m1", "property": "surface energy and band edges", "of": {"face": "(0 1 -1 1)", "terminations": ["CaRu2O6, with O at 1.87 Å beneath it as cut", "O, with Ba3O at 0.19 Å beneath it as cut"]}, "method": {"name": "r²SCAN on a slab, with HSE06 for the band edges that are marked so", "program": "dft", "known_error": "Magnets with a gap are untested, and on ten faces of other crystals ionisation energies were on average 0.8 eV too low in r²SCAN and 0.4 eV off in HSE06, and up to 1.7 and 1.1 too low."}, "notes": ["The slab was started in the crystal's magnetic order, and no other was tried at the face.", "The band edges are the crystal's own, and leave out the face's states in the gap, which either side may hold.", "The moments are sizes, for each element's outermost atoms, however deep those lie. Each is within a sphere whose radius is about 0.4 of its atom's shortest bond, so a change in that bond at the face changes the value by that alone.", "The cut breaks 23.6 Ba–O (2.88 to 3.00 Å), 3.9 Ru–O (1.89 to 2.04 Å) and 2.0 Ca–O (2.25 Å) bonds per nm², for the two new faces together.", "The slab's two sides differ, so its energy and stress are their means, and any pair of numbers is in the order of the terminations.", "The slab's atoms weren't shaken in DFT, so any distortion that orders the orbitals at the face may have been missed. In our tests with a U on six faces whose ions have a choice of orbitals, shaking lowered two surface energies, by 12 and 23%.", "The slab is bare and stoichiometric. A learned potential (PET-OMat) chose its cut and starting positions, from which r²SCAN relaxed it, with its middle held. A reconstruction may have been missed.", "The remaining notes are on the crystal's structure and ground state.", "r²SCAN can choose the wrong magnetic order, or give one to a crystal that really has none."], "caution": "The crystal's structure or ground state is in some doubt; see the notes after the results.", "structure": {"cell": {"a": 5.814, "c": 7.162}, "sites": [["Ba", "1a", 0, 0, 0], ["Ba", "2d", "1/3", "2/3", 0.3287], ["Ca", "1b", 0, 0, 0.5], ["Ru", "2d", "1/3", "2/3", 0.838], ["O", "3e", 0.5, 0, 0], ["O", "6i", 0.1794, 0.8206, 0.687]], "relaxed_in": "r²SCAN", "starting_structure": "a calculated one from the Materials Project", "slab": {"atoms": 75, "thickness_A": 20.6, "surface_cell": {"a": 5.81, "b": 9.22, "gamma": 108.4}}}, "values": {"mean_surface_energy_J_per_m2": 1.13, "ionisation_energy_eV": [5.14, 3.54], "electron_affinity_eV": [3.89, 2.29], "ionisation_energy_hse06_eV": [6.11, 4.49], "electron_affinity_hse06_eV": [3.54, 1.92], "filled_surface_states_above_valence_top_eV": 0.51, "mean_tensile_surface_stress_averaged_over_directions_N_per_m": 1.7, "outer_atoms_move_out_from_slab_middle_A": [{"O": {"least": -0.12, "greatest": -0.01}, "Ru": -0.16, "Ca": 0.2}, {"O": 0.03}], "moment_within_spheres_of_topmost_atoms_μB": [{"Ru": 1.27}, {"Ru": 1.44}], "their_moment_within_spheres_in_the_crystal_μB": [{"Ru": 1.41}, {"Ru": 1.41}]}, "ground_state": {"method": "r²SCAN", "program": "dft", "energy_above_hull_meV_per_atom": 0, "magnetic_order": "antiferromagnetic"}, "notes_on_the_results": {"notes": ["Another cut of this face gives 1.11 J/m², as the mean of its two sides.", "The remaining notes are on the crystal's structure and ground state.", "Without a U, the gap in r²SCAN of a compound with moments on an open d shell can be several times too narrow.", "The ground state leaves out spin–orbit coupling, which is strong on Ru, and can change or remove the moments, and with them the order and any gap."]}, "run_times": {"this_property": ["The learned potential PET-OMat, first guess at the structure, which DFT may not use (15 atoms): 11 s on 4 vCPUs (AMD EPYC).", "The learned potential PET-OMat, screening and relaxations of candidate slabs, 3 runs (at most 96 atoms): from 68 s (1 face) to 5.4 min (12 faces) on 16 vCPUs (AMD EPYC), summing to 8.7 min.", "r²SCAN relaxation in a fixed cell, 8 runs (spin-polarised, cell with vacuum): from 41 s (45 atoms, 9 k-points, 6 steps) to 17 min (90 atoms, 21 k-points, 7 steps) on 16 vCPUs, summing to 33 min.", "r²SCAN relaxation in a fixed cell (150 atoms, 21 k-points, spin-polarised, cell with vacuum, 7 steps): 25 min on 32 vCPUs (Intel Xeon).", "r²SCAN single point, 15 runs (spin-polarised): from 22 s (15 atoms, 225 k-points) to 18 min (90 atoms, 40 k-points, cell with vacuum) on 16 vCPUs, summing to 54 min.", "r²SCAN single point, 2 runs (15 atoms, spin-polarised): 68 s (96 k-points) and 2.5 min (180 k-points) on 4 vCPUs (Intel Xeon).", "r²SCAN single point (150 atoms, 40 k-points, spin-polarised, cell with vacuum): 35 min on 32 vCPUs (Intel Xeon).", "r²SCAN single point with band energies, 3 runs (spin-polarised, cell with vacuum): from 5.5 min (75 atoms, 25 k-points, bands at 18 k-points) to 13 min (90 atoms, 15 k-points, bands at 22 k-points) on 16 vCPUs (Intel Xeon), summing to 24 min.", "r²SCAN single point with band energies (15 atoms, 36 k-points, bands at 1 k-point, spin-polarised): 18 s on 4 vCPUs (Intel Xeon).", "r²SCAN single point with band energies (150 atoms, 40 k-points, bands at 22 k-points, spin-polarised, cell with vacuum): 29 min on 32 vCPUs (Intel Xeon).", "HSE06 single point with band energies (15 atoms, 36 k-points, bands at 1 k-point, spin-polarised): 65 s on 16 vCPUs (Intel Xeon).", "HSE06 single point, 3 runs (spin-polarised, cell with vacuum): from 2.1 min to 4.8 min (both of those: 45 atoms, 9 k-points) on 16 vCPUs, summing to 10 min.", "HSE06 single point (90 atoms, 8 k-points, spin-polarised, cell with vacuum): 27 min on 32 vCPUs (Intel Xeon).", "Together these used 97 vCPU-hours.", "These runs were for 4 cuts of its faces together."]}}